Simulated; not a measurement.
{"formula": "Cu2NpBr6", "space_group": "P2_1/c", "property": "relaxed structure and formation energy", "method": {"name": "r²SCAN+rVV10", "program": "dft", "known_error": "On compounds of Pa to Cm in our tests, with or without rVV10, it missed over 50 measured formation enthalpies by 0.07 to 0.08 eV per atom and 147 volumes by 2.2% on average."}, "notes": ["The values with spin–orbit coupling rest on a further run, with no atom moved and the spins started along c. All the others leave it out. With Pa to Cm we haven't tested the coupling's effect on the formation energy against measurement, and it can differ much between functionals and between programs.", "The hull is built from a list of measured and predicted phases of these elements, in the same method. Most of those were relaxed by a learned potential and then loosely by DFT, which in a few left the potential's cell as it was.", "In our tests the cohesive energies of 22 transition metals missed by 0.4 eV per atom on average, and a compound carries its elements' errors in proportion.", "In our tests the cohesive energies of Th to Cm missed by up to 1 eV per atom.", "A label such as Br1 counts that element's sites, in the structure's order.", "The formation energy is relative to fcc Cu, α-Np and solid Br₂.", "r²SCAN binds monovalent Cu in halides too weakly against divalent Cu and the metal, by 0.3 to 0.5 eV for each Cu atom in our tests against measurement. So it makes the real CuCl, CuBr and CuI unstable, and halides with less Cu too stable.", "A partly filled 5f shell has several states in r²SCAN, and a calculation can end in one that is up to 0.1 eV per atom above the lowest, with another gap and another ranking of the magnetic orders.", "The moments on neptunium are the spins alone, without the orbital moment, which opposes the spin and is usually as large or larger. The real moments on neptunium, and their order, may be quite different, or they may vanish.", "Neptunium has no stable isotope, so this crystal is radioactive.", "Its gap is called direct or indirect in the zone of the magnetic cell, which is twice as large as the crystal's primitive cell and folds its bands. r²SCAN puts the filled 5f levels of neptunium too high and the empty ones too low, so the real gap may be much wider than r²SCAN's, as it was by 1.5 to 2 eV in our tests of three dioxides.", "r²SCAN+rVV10 can choose the wrong magnetic order, or give one to a crystal that really has none."], "caution": "Some of these results are doubtful; see the notes after them.", "structure": {"cell": {"a": 6.521, "b": 6.738, "c": 13.401, "beta": 117.89}, "sites": [["Cu", "4e", 0.5446, 0.0972, 0.1004], ["Np", "2a", 0, 0, 0], ["Br", "4e", 0.063, 0.6808, 0.3282], ["Br", "4e", 0.2525, 0.172, 0.4949], ["Br", "4e", 0.4084, 0.6757, 0.6625]], "relaxed_in": "r²SCAN+rVV10", "before_relaxation": {"source": "a calculated one from the Alexandria database", "space_group": "P2_1/c", "cell": {"a": 6.629, "b": 8.035, "c": 13.805, "beta": 112.83}, "sites": [["Cu", "4e", 0.4949, 0.1333, 0.0629], ["Np", "2a", 0, 0, 0], ["Br", "4e", 0.1483, 0.7395, 0.3918], ["Br", "4e", 0.1909, 0.2462, 0.4259], ["Br", "4e", 0.3908, 0.5344, 0.6772]]}}, "values": {"formation_energy_eV_per_atom": -1.079, "energy_above_hull_meV_per_atom": 17, "cohesive_energy_eV_per_atom": 3.53, "band_gap_eV": 1.08, "gap_is_direct": true, "least_direct_gap_eV": 1.08, "density_g_per_cm3": 5.38, "volume_Å3_per_atom": 28.91, "magnetic_order": "antiferromagnetic", "kind_of_order_is_decided_in_this_method": false, "net_moment_μB_per_formula_unit": 0.0, "formation_energy_with_spin_orbit_eV_per_atom": -1.071, "band_gap_with_spin_orbit_eV": 1.06, "dimensions_of_bonding": 1, "is_polar": false, "nearest_neighbours_Å": {"Cu–Br": 2.34, "Np–Br": 2.78}, "neighbours": {"Cu": "4 Br (3 at 2.34 to 2.36 and 1 at 3.41 Å), 1 Cu at 2.80 Å and 1 Np at 3.22 Å [CuBr₃ trigonal plane; 2 more Br at 3.63 to 3.71 Å]", "Np": "6 Br (2 at 2.78, 2 at 2.79 and 2 at 2.80 Å) and 2 Cu at 3.22 Å [NpBr₆ octahedron]", "Br1": "1 Cu at 2.34 Å and 1 Np at 2.80 Å", "Br2": "1 Cu at 2.35 Å and 1 Np at 2.78 Å", "Br3": "2 Cu at 2.36 and 3.41 Å and 1 Np at 2.79 Å"}, "lowest_mixture_of_other_formulas": [{"formula": "NpBr3", "space_group": "P6_3/m", "share_of_atoms": 0.444, "formation_energy_eV_per_atom": -1.952, "structure_is_from": "the Materials Project"}, {"formula": "Cu3Br4", "space_group": "P-43m", "share_of_atoms": 0.389, "formation_energy_eV_per_atom": -0.405, "structure_is_from": "OQMD"}, {"formula": "CuBr2", "space_group": "C2/m", "share_of_atoms": 0.167, "formation_energy_eV_per_atom": -0.422, "structure_is_from": "the Materials Project"}], "energy_above_that_mixture_meV_per_atom": 17}, "notes_on_the_results": {"notes": ["DFT reaches this structure both by itself and after a learned potential has taken the relaxation's first steps. No distortion of lower symmetry was looked for, except any that an order of spins or orbitals brings, so the crystal may be unstable against one.", "The lowest orders that were compared lie within 1 meV per magnetic atom of each other, so in this method the crystal would order only below about 10 K, if at all, unless other pairs of spins couple more strongly.", "The crystal's relaxation moved far from the starting structure.", "Through its 4 Br, Cu shares an edge with 1 Np, and corners with 2 Cu (Cu–Br–Cu 143°) and 2 Np. Through its 6 Br, Np shares edges with 2 Cu, and corners with 4 Cu.", "The strongest bonds, judged by their lengths, form chains, and the shortest contact between those is Cu–Br at 3.41 Å.", "The magnetic order is undecided, since the lowest states are too close to rank with confidence.", "The gap depends on the order: in r²SCAN+rVV10 and on the same k-points, another state, with a net moment of 3.0 μB per formula unit, has a gap that is 0.09 eV narrower."]}, "run_times": {"relaxation_and_ground_state": ["The learned potential PET-OMat, first guess at the structure, which DFT may not use (18 atoms): 16 s on 4 vCPUs (AMD EPYC).", "r²SCAN+rVV10 single point, 19 runs (spin-polarised): from 38 s (36 atoms, 9 k-points, light settings) to 7.2 min (36 atoms, 8 k-points, light settings) on 16 vCPUs, summing to 50 min.", "r²SCAN+rVV10 single point, 2 runs (18 atoms, spin-polarised, light settings): 2.5 min (16 k-points) and 5.1 min (12 k-points) on 4 vCPUs (Intel Xeon).", "r²SCAN+rVV10 relaxation, 8 runs (spin-polarised): from 2.1 min (18 atoms, 18 k-points, 2 steps) to 17 min (18 atoms, 18 k-points, 12 steps) on 16 vCPUs, summing to 66 min.", "r²SCAN+rVV10 single point with band energies, 4 runs (36 atoms, spin-polarised): from 2.8 min (48 k-points, bands at 37 k-points) to 8.2 min (48 k-points, bands at 57 k-points) on 16 vCPUs, summing to 18 min.", "r²SCAN+rVV10+SOC single point with band energies (36 atoms, 9 k-points, bands at 14 k-points): 36 min on 16 vCPUs (Intel Xeon).", "Together these used 46 vCPU-hours."]}}